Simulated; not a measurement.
{"formula": "Ca3AsN", "space_group": "Pnma", "property": "point defect", "of": {"defect": "N vacancy"}, "method": {"name": "DD-RSH-CAM supercell at one k-point, with the atoms held where r²SCAN left them after a search in PBEsol, and corrected for its size", "program": "VASP 6.6.1, with our DFT code for the band gap and the permittivities, and pydefect 0.10.1 for the correction", "known_error": "Seven anion vacancies' levels were 0.2 eV from measured ones on average."}, "notes": ["Charges from +3 to +1 were calculated, in a supercell of 60 atoms whose images lie 9.5 Å apart. There, at one mean-value k-point, away from Γ, VASP relaxed five defect structures with PBEsol, and then, with r²SCAN, the best at each charge that the defect held. A relaxation stops, often at its first step in the second functional, once it is predicted to gain under 4 meV more in the first or 8 meV in the second, and that gain is counted. One that runs out of steps may have up to 50 meV left. The size correction (after Kumagai and Oba) uses a static permittivity of 23 to 26 by axis.", "A shallow level's depth isn't the hybrid's own, since the model takes its mass and permittivity from the study in r²SCAN.", "The remaining notes are on the crystal's structure and ground state.", "The gap in r²SCAN is typically 20 to 30% too narrow, by our tests."], "caution": "Some of these results are doubtful; see the notes after them.", "values": {"host_band_gap_eV": 1.92, "stable_charges": [2, 1, 0], "further_charges_may_be_stable": true, "transition_levels": [{"charges": "+2/+1", "above_valence_band_eV": 0.95, "below_conduction_band_eV": 0.97}, {"charges": "+1/0", "above_valence_band_eV": 1.92, "below_conduction_band_eV": 0.0, "kind": "shallow donor"}]}, "structure": {"cell": {"a": 6.699, "b": 9.502, "c": 6.701}, "sites": [["Ca", "4c", 0.0062, 0.25, 0.0396], ["Ca", "8d", 0.2186, 0.0204, 0.7186], ["As", "4c", 0.4834, 0.25, -0.0019], ["N", "4a", 0, 0, 0]], "relaxed_in": "r²SCAN", "starting_structure": "a measured one from the Crystallography Open Database"}, "ground_state": {"method": "r²SCAN", "program": "our DFT code", "energy_above_hull_meV_per_atom": 0, "magnetic_order": "none"}, "notes_on_the_results": {"notes": ["VASP then ran DD-RSH-CAM on three of the defect's structures and on the perfect cell, with the atoms held. Those are the states that were stable in r²SCAN or might become so, and the hybrid hasn't tested any other charge. The valence-band top is the perfect cell's highest level, moved by r²SCAN's step from its k-point to the true top, and the gap of 1.9 eV is DD-RSH-CAM's by our DFT code. DD-RSH-CAM's share of exact exchange falls from 100% at short range to 14% at long range, which is the inverse of the crystal's electronic permittivity, and is half way between at 0.4 Å.", "As the Fermi level rises through the gap, the defect's charge goes from +2 to +1, then 0. (+2/+1) lies 0.95 eV above the valence-band top and 0.97 eV below the conduction-band bottom. (+1/0) is shallow: no supercell had that charge, and a hydrogen-like model with a calculated band mass of 0.41 free-electron masses binds it by under 0.01 eV. No negative state was found to be stable in the gap.", "Counting from the valence-band top, the study from r²SCAN's energies, in HSE06's gap of 1.7 eV, has (+2/+1) at 0.90 eV; (+1/0) shallow, under 0.01 eV from the conduction-band bottom by a hydrogen-like model. That puts (+2/+1) 0.80 eV below HSE06's conduction-band bottom.", "At a charge of +2, with one unpaired electron and 63% of the atoms' spin on six Ca, its 6 nearest Ca (at first 2.39 Å away) move about 0.15 Å outwards. At a charge of +1, its 6 nearest Ca (at first 2.39 Å away) move about 0.1 Å outwards.", "No run was made at a charge of 0, so a deeper state there isn't ruled out. No run was made at a negative charge, since the search stops where PBEsol shows no level of the defect's own for more electrons, so such a state isn't ruled out. No search was made for a distortion that traps its electron on the host's atoms, and one so light is taken to stay free."]}, "run_times": {"this_property": ["Our DFT code, r²SCAN DFPT permittivity and Born charges with their ground state (20 atoms, 72 k-points, further k-points of its own for the field's response): 90 s on 16 vCPUs (AMD EPYC).", "Our DFT code, RPA@r²SCAN dielectric matrix at one q-point with its ground state (20 atoms, 2 k-points, 1,780 empty bands, 150 eV screening cutoff): 87 s on 16 vCPUs (Intel Xeon).", "Our DFT code, DD-RSH-CAM single point (20 atoms, 32 k-points): 65 s on 32 vCPUs (AMD EPYC).", "Our DFT code, r²SCAN single point (20 atoms, 24 k-points): 12 s on 4 vCPUs (Intel Xeon).", "Our DFT code, HSE06 single point (20 atoms, 32 k-points): 69 s on 32 vCPUs (Intel Xeon).", "Our DFT code, r²SCAN single point with band energies (20 atoms, 54 k-points, bands at 4 k-points): 23 s on 4 vCPUs (Intel Xeon).", "Our DFT code, r²SCAN DFPT Γ-point phonons, permittivity and Born charges with their ground state (20 atoms, 72 k-points, further k-points of its own for the field's response): 3.4 min on 16 vCPUs (AMD EPYC).", "pydefect, finite-size charge corrections, 11 runs: 2 to 3 s each on 4 vCPUs (AMD EPYC), summing to 27 s.", "Its runs, timed or not, include those on the perfect crystal, and the semilocal search for the defect's structures."]}}